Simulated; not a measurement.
{"formula": "RhPdAuSn", "space_group": "F-43m", "property": "plasma frequency and Fermi velocity", "method": {"name": "r²SCAN", "program": "The DFT code and BoltzTraP2 26.3.1", "known_error": "In our tests on 28 metals, its plasma frequencies missed the measured ones by 13% in the median and were mostly too high, most of all in the magnets Fe and FeSn, at 1.7 and 2.6 times the measured."}, "notes": ["BoltzTraP2 interpolated the bands from 120 irreducible k-points. The sums over the Fermi surface are at 300 K, without spin–orbit coupling. The plasma frequency is Drude's, unscreened. All electrons are taken to have one mean free path λ, which isn't calculated. Correlations that make electrons heavier are left out."], "structure": {"cell": {"a": 6.406}, "sites": [["Rh", "4a", 0, 0, 0], ["Pd", "4b", 0.5, 0.5, 0.5], ["Au", "4c", 0.25, 0.25, 0.25], ["Sn", "4d", 0.75, 0.75, 0.75]], "relaxed_in": "r²SCAN", "starting_structure": "a calculated one from the Alexandria database"}, "values": {"plasma_frequency_eV": 6.09, "rms_fermi_velocity_1e5_m_per_s": 6.53, "resistivity_times_mean_free_path_1e-16_ohm_m2": 9.37}, "ground_state": {"method": "r²SCAN", "program": "dft", "energy_above_hull_meV_per_atom": 56, "magnetic_order": "none"}, "notes_on_the_results": {"notes": ["On their own k-mesh, these sums have 0.55 states per eV and atom at the Fermi level."]}, "run_times": {"this_property": ["r²SCAN single point with band energies, 3 runs (4 atoms, 9×9×9 k-mesh): from 11 s (bands at 47 k-points) to 27 s (bands at 320 k-points) on 4 vCPUs (Intel Xeon), summing to 53 s.", "BoltzTraP2, band interpolation and Boltzmann transport, 2 runs (4 atoms, 3 bands): 7 s (120 irreducible k-points) and 8 s (47 irreducible k-points) on 4 vCPUs (AMD EPYC).", "Together these used 4.5 vCPU-minutes."]}}